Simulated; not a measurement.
{"formula": "CuSi2P3", "space_group": "Cc", "property": "point defect", "of": {"defect": "As on Si's site", "site": ["Si", "4a", 0.4834, 0.0824, 0.4958]}, "method": {"name": "DD-RSH-CAM supercell at one k-point, with the atoms held where r²SCAN left them after a search in PBEsol, and corrected for its size", "program": "VASP 6.6.1, with our DFT code for the band gap and the permittivities, our DFT code for the step to the valence-band top, and pydefect 0.10.1 for the correction", "known_error": "Seventeen donors' levels were 0.19 eV from measured ones on average, but the six deeper than 0.1 eV were 0.4 off and the worst 1.7. Any check of this hybrid's levels against measurement, here or in the notes, used r²SCAN's step from the supercell's highest filled level to the valence-band top. None was repeated with the hybrid's own step, which is used here. That step is calculated in our DFT code, and is taken to be the same in VASP."}, "notes": ["Those differ slightly, which adds to the error of any difference between the runs, and can by itself fail a check.", "Only the nearest neighbours are listed, so longer bonds may be left out."], "caution": "Some of these results are doubtful; see the notes after them.", "structure": {"cell": {"a": 6.383, "b": 11.104, "c": 6.389, "beta": 109.06}, "sites": [["Cu", "4a", 0, 0.0859, 0], ["Si", "4a", 0.0054, 0.249, 0.497], ["Si", "4a", 0.4834, 0.0824, 0.4958], ["P", "4a", 0.1176, 0.0832, 0.3729], ["P", "4a", 0.1245, 0.2526, 0.8769], ["P", "4a", 0.1267, 0.4183, 0.374]], "relaxed_in": "r²SCAN", "starting_structure": "a calculated one from the Alexandria database"}, "values": {"host_band_gap_eV": 0.92, "stable_charges": [1, 0], "transition_levels": [{"charges": "+1/0", "above_valence_band_eV": 0.78, "below_conduction_band_eV": 0.13}]}, "ground_state": {"method": "r²SCAN", "program": "our DFT code", "energy_above_hull_meV_per_atom": 0, "magnetic_order": "none"}, "notes_on_the_results": {"notes": ["Charges from +1 to −1 were calculated, in a supercell of 48 atoms whose images lie 9.8 Å apart. There, at one mean-value k-point, away from Γ, VASP relaxed twelve defect structures with PBEsol, and then, with r²SCAN, the best at each charge that the defect held. A relaxation stops, often at its first step in the second functional, once it is predicted to gain under 4 meV more in the first or 8 meV in the second, and that gain is counted. One that runs out of steps may have up to 50 meV left. The size correction (after Kumagai and Oba) uses a static permittivity of 12.4 to 13.1 by axis, from our DFT code's perturbation theory with r²SCAN. That functional gives this crystal a direct gap of only 0.52 eV, so the permittivity is a rough one, from a coarse k-mesh that avoids the points of high symmetry. Of two sites it is on the one that is lowest at a charge of +1, by 0.01 eV in PBEsol. Its other charges were started only there, and on another site its levels may differ.", "VASP then ran DD-RSH-CAM on three of the defect's structures and on the perfect cell, with the atoms held. Those are the states that were stable in r²SCAN or might become so, and the hybrid hasn't tested any other charge. The valence-band top is the perfect cell's highest level, moved by DD-RSH-CAM's own step from its k-point to the true top, and the gap of 0.9 eV is DD-RSH-CAM's by our DFT code. The step from the perfect cell's highest filled level to the valence-band top is 0.08 eV, by two DD-RSH-CAM runs in our DFT code on r²SCAN's structures: the perfect supercell at its one k-point, and the crystal's own cell on a k-mesh. Having only one k-point shifts that level, usually downwards through the exact exchange, and counting the step from it cancels that error. DD-RSH-CAM's share of exact exchange falls from 100% at short range to 8% at long range, which is the inverse of the crystal's electronic permittivity, and is half way between at 0.4 Å. In our tests DD-RSH-CAM gives Cu₂O its measured gap, but makes those of CuCl, CuBr and CuI 0.5 to 0.8 eV too wide.", "As the Fermi level rises through the gap, the defect's charge goes from +1 to 0. (+1/0) lies 0.78 eV above the valence-band top and 0.13 eV below the conduction-band bottom. No negative state was found to be stable in the gap (though the crossing (0/−1) lies only 0.11 eV inside the conduction band).", "Counting from the valence-band top, the study from r²SCAN's energies, in HSE06's gap of 1.0 eV, has (+1/0) at 0.81 eV. That puts (+1/0) 0.17 eV below HSE06's conduction-band bottom.", "At a charge of +1, it has 4 P at 2.30 to 2.39 Å, where Si had 4 P at 2.21 to 2.29 Å. At a charge of 0, with one unpaired electron and 53% of the atoms' spin on two P and one As, it has 4 P at 2.32 to 2.47 Å, where Si had 4 P at 2.21 to 2.29 Å.", "The remaining notes are on the crystal's structure and ground state.", "At its size, the gap in r²SCAN is typically 20 to 40% too narrow, by our tests, and can be under half the real one."]}, "run_times": {"this_property": ["Our DFT code, r²SCAN DFPT permittivity and Born charges with their ground state (12 atoms, 192 k-points, further k-points of its own for the field's response): 4.4 min on 16 vCPUs (AMD EPYC).", "Our DFT code, RPA@r²SCAN dielectric matrix at one q-point with its ground state (12 atoms, 3 k-points, 893 empty bands, 150 eV screening cutoff): 22 s on 16 vCPUs (AMD EPYC).", "Our DFT code, DD-RSH-CAM single point (12 atoms, 80 k-points): 1.8 min on 16 vCPUs (AMD EPYC).", "Our DFT code, DD-RSH-CAM's screened stand-in single point with band energies (12 atoms, 80 k-points, bands at 4 k-points): 2.6 min on 16 vCPUs (AMD EPYC).", "Our DFT code, r²SCAN single point (12 atoms, 36 k-points): 8 s on 4 vCPUs (AMD EPYC).", "Our DFT code, HSE06 single point with band energies (12 atoms, 80 k-points, bands at 4 k-points): 1.9 min on 16 vCPUs (AMD EPYC).", "Our DFT code, r²SCAN single point with band energies (12 atoms, 100 k-points, bands at 4 k-points): 13 s on 4 vCPUs (AMD EPYC).", "Our DFT code, r²SCAN DFPT permittivity and Born charges with their ground state (12 atoms, 36 k-points): 66 s on 16 vCPUs (AMD EPYC).", "Our DFT code, r²SCAN DFPT Γ-point phonons with their ground state (12 atoms, 36 k-points): 7.7 min on 16 vCPUs (AMD EPYC).", "pydefect, finite-size charge corrections, 15 runs: 2 to 3 s each on 4 vCPUs, summing to 34 s.", "Our DFT code, DD-RSH-CAM single point of the perfect supercell for the step to the valence-band top (48 atoms, 1 k-point): 24 s on 16 vCPUs (Intel Xeon).", "Our DFT code, DD-RSH-CAM single point with band edges for the step to the valence-band top (12 atoms, 100 k-points): 85 s on 16 vCPUs (Intel Xeon).", "Its runs, timed or not, include those on the perfect crystal, and the semilocal search for the defect's structures."]}}